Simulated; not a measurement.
{"step": "Mo(OH)Cl4* + H* → MoCl4* + H2O*", "face": "Mo₃Si(110)", "about": "Part of a network of reactions for the thermal atomic layer deposition of Mo3Si on itself. The slab was cut from the crystal at rev-vdW-DF2's lattice (a = 4.891 Å), and is 6.7 Å thick, with its lowest 44% of atoms held and Si outermost. In rev-vdW-DF2 it had the lowest surface energy of 15 endings of 5 low-index faces that aren't polar, each in its smallest cell, at chemical potentials midway between those of the film's equilibria with its two neighbouring solids. In rev-vdW-DF2's tests of this slab with Cl, CO and an adatom, a finer k-mesh than the energies' moved an energy of adsorption by up to 0.008 eV (0.5%), a wider cell (where the site was the same) by 0.005 eV (0.3%), and more held layers by 0.05 eV (3.1%), where the percentages are of those energies' mean size.", "method": "Plane-wave PAW DFT in our DFT code. rev-vdW-DF2 made the structures and vibrations, from starts that learned potentials proposed, and r²SCAN+rVV10, optB88-vdW and RPBE are single points on those structures. optB88-vdW is close kin to rev-vdW-DF2, so their agreement shows little, and RPBE has no dispersion, so it binds large fragments too weakly. A star marks what is adsorbed. Each fragment is alone in its cell on a clean face, where a film that grows is crowded and rough. Energies are electronic, with no zero-point energy unless they say so. The slab is Mo48Si24, with its lowest 32 atoms held, in a cell of 1.35 nm² by 25 Å, with a dipole correction. Its k-mesh is 2×2 shifted for structures and 3×3 shifted for energies, which are extrapolated from a Gaussian smearing of 0.2 eV. Each energy had a search for lower electronic states. rev-vdW-DF2's also tested for a magnet, and the other methods have spin only where it found one. Wavenumbers are with the slab held still, so by the reduced mass the stretch of a bond to one of its atoms is too low, by up to about half where that atom is much the lighter. Reactants and products are each at their lowest found, and apart, from runs that aren't among those timed here. For a metal complex that any cycle doses, a whole silane, H2, O2, O3 and N2O, that is only among the forms in which it lands from the gas. Atoms count as bonded within 1.22 times the sum of their covalent radii plus 0.1 Å, and hollows of different stacking aren't told apart.", "search": "The learned potential PET-MAD began 36 scans and 80 guesses with the bonds half made, and refined the lowest. Another learned potential climbed from 32 copies of the lowest tops. DFT tried 2 of the lowest paths, and a lower one may exist. Moves between sites and conformers are taken to be faster than the step. One calculator jumped between all these structures, which is the likely cause of any warning on its trajectory's energy.", "known_errors": ["Against 15 barriers of small molecules on Ru, Rh, Ir and NiAl, derived from measurements (three are those of functionals that match molecular beams, one of them RPBE), the mean absolute error was 0.41 eV (46% of the mean size) in rev-vdW-DF2, 0.50 (55%) in r²SCAN+rVV10, 0.35 (39%) in optB88-vdW and 0.16 (18%) in RPBE. On average rev-vdW-DF2 put the 7 from the gas 0.56 eV (77%) too low, the 5 splittings on the surface 0.29 eV (31%) too low and the 3 recombinations 0.28 eV (22%) too high. In rev-vdW-DF2, 29 differences between them of over 0.2 eV (0.87 on average) were 58% off, and 86% had the right sign. So rev-vdW-DF2 missed our pass mark (0.2 eV and 25%, with differences under 50% off and 85% right in sign). RPBE met it. Trends between faces are barely tested. No measured case had a halogen, a precursor or a large ligand, or was on Mo or a silicide.", "In all 26 whole reactions that were checked against tabulated enthalpies (of metal halides, carbonyls and RuO₄), all four methods put the way from the gaseous precursor to the film too far uphill, by a mean 1.6 to 1.9 eV a molecule (47% to 57% of the mean size). Their spread doesn't show this error, and how it's shared among the steps is unknown.", "A random 162 steps were searched again on PET-MAD alone, about three times as hard and from another seed. In rev-vdW-DF2 its top was over 0.1 eV lower (about 14% of a typical barrier) in 24, and that much higher in 11. Only 10 of the lower ones were converged saddles that lead to the products, and those were at most 0.5 eV lower.", "As a test of the program alone, VASP made r²SCAN+rVV10 single points on the same structures for 1099 steps of smaller fragments without spin. Its barriers differed from our DFT code's by a mean 0.004 eV (0.6% of their mean size), and by at most 0.03."], "outcome": "On the lowest proposed path DFT couldn't converge this step's saddle, so the barrier is only an estimate, which may be too high or too low. The top is no stationary point: DFT relaxed it with its reacting coordinates held where PET-MAD's path was highest, and with springs on any other bond within the adsorbate that was about to part. ", "reaction_energy_eV": {"rev-vdW-DF2": 0.13, "r²SCAN+rVV10": 0.36, "optB88-vdW": 0.09, "RPBE": 0.09, "range": "0.27 eV, 161% of their mean size (0.27 eV without RPBE)", "signs": "agree"}, "in_rev-vdW-DF2": {"apart": {"Mo(OH)Cl4*": "Mo to 2 Mo and 2 Si; Cl to 1 Mo (×2); Cl to 1 Si; O to 1 Si", "H*": "H to 3 Mo", "MoCl4*": "Mo to 3 Mo and 1 Si; Cl to 1 Si (×2); Cl to 1 Mo (×2)", "H2O*": "O to 1 Mo"}, "at_the_top": {"bonds_to_the_slab_Å": {"Mo1–Si(s)": [2.47, 2.51], "Mo1–Mo(s)": [2.8, 2.96, 3.33, 3.44], "Cl2–Si(s)": [2.38], "Cl4–Mo(s)": [2.49], "Cl5–Mo(s)": [2.44], "O6–Si(s)": [1.88], "O6–Mo(s)": [2.33]}, "own_bonds_Å": {"Mo1–Cl2": 2.6, "Mo1–Cl3": 2.51, "Mo1–Cl4": 2.44, "Mo1–Cl5": 2.49, "O6–H7": 1.02}, "bader_charge_e": -1.84, "bader_charges_e": {"Mo1": 0.92, "Cl2": -0.59, "Cl3": -0.56, "Cl4": -0.51, "Cl5": -0.51, "O6": -1.29, "H7": 0.59, "H8": 0.11}, "work_function_eV": {"clean": 4.7, "with_it": 5.4}, "d_band_centre_of_the_bonded_atoms_when_clean_eV": -0.33, "largest_move_of_a_slab_atom_Å": 0.21, "wavenumbers_cm-1": "1308i 36 57 79 101 111 116 150 160 171 184 208 236 242 256 270 279 292 442 497 687 797 1040 2934", "structure_Å": "Mo1 0.00 0.00 1.18; Cl2 -2.27 -0.33 2.42; Cl3 1.43 0.06 3.24; Cl4 -0.21 2.32 1.92; Cl5 0.25 -2.39 1.86; O6 3.64 0.48 1.30; H7 3.29 0.20 2.21; H8 4.42 1.50 1.00; Mo(s) 0.12 -0.27 -1.60; Mo(s) -1.85 1.16 -1.47; Mo(s) 0.51 2.42 -0.46; Mo(s) -0.26 -2.88 -0.47; Si(s) 2.18 0.45 0.12; Si(s) -2.06 -0.97 0.13; Mo(s) 4.58 -0.40 -0.64"}}, "notes": ["Past the top further bonds part, to give MoCl3* + H2O* + Cl*, so the path doesn't end at the equation's products, and any backward rate follows only from detailed balance."], "run_times": ["a search for a fragment's poses with the learned potential PET-MAD (79 atoms): 682 s on 16 vCPUs (AMD EPYC).", "a search for a step's saddles with the learned potential PET-MAD (80 atoms): 4,239 s on 16 vCPUs (AMD EPYC).", "rev-vdW-DF2 search for a saddle and its ends in our DFT code, with the learned potential PET-MAD choosing the steps (80 atoms): 4,908 s on 16 vCPUs (AMD EPYC).", "rev-vdW-DF2 relaxation of a slab in our DFT code (72 atoms): 31 s on 16 vCPUs (AMD EPYC).", "rev-vdW-DF2 single point on a slab in our DFT code, with a search for lower electronic states, 3 runs (72 to 80 atoms): 15 to 448 s each on 16 vCPUs (AMD EPYC, Intel Xeon).", "r²SCAN+rVV10 single point on a slab in our DFT code, with a search for lower electronic states, 2 runs (72 to 80 atoms): 108 to 265 s each on 16 vCPUs (AMD EPYC, Intel Xeon).", "optB88-vdW single point on a slab in our DFT code, with a search for lower electronic states, 2 runs (72 to 80 atoms): 43 to 105 s each on 16 vCPUs (AMD EPYC).", "RPBE single point on a slab in our DFT code, with a search for lower electronic states, 2 runs (72 to 80 atoms): 35 to 69 s each on 16 vCPUs (AMD EPYC).", "searches for saddles and their ends with a learned potential, and not DFT (80 atoms): 37 s on one shared H100.", "rev-vdW-DF2 force constants of an adsorbate by finite differences in our DFT code, 2 runs (80 atoms): 465 s each on 16 vCPUs (AMD EPYC)."]}